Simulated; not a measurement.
{"formula": "LiBa2N", "space_group": "P4_2/nmc", "property": "surface energy and work function", "of": {"face": "(0 0 1)", "termination": "BaN, with Ba at 0.36 Å beneath it as cut"}, "method": {"name": "r²SCAN+rVV10 on a slab", "program": "dft", "known_error": "In our r²SCAN tests on four faces of Fe and Ni, work functions were 0.25 to 1.0 eV too low, and Fe's mean surface energy matched measurement; other magnets' are untested."}, "notes": ["The slab was started in the crystal's magnetic order, and no other was tried at the face.", "The surface stress is rough: in our test on one face of a metal, it went from 0.8 to 1.9 N/m with the mesh and the thickness.", "Layers, chains or molecules can stay where the learned potential left them, with forces under the limit, so the outer atoms' moves are unsure.", "The cut breaks 6.2 Ba–N (2.77 Å) bonds per nm², for the two new faces together.", "The slab is bare and stoichiometric. A learned potential (PET-OMat) chose its cut and starting positions, from which r²SCAN+rVV10 relaxed it. A reconstruction may have been missed, and no other thickness was tried.", "The remaining notes are on the crystal's structure and ground state.", "r²SCAN+rVV10 can give a metal moments that are too large, or that the real one lacks, and can choose the wrong order."], "caution": "Some of these results are doubtful; see the notes after them.", "structure": {"origin_choice": 2, "cell": {"a": 8.051, "c": 15.969}, "sites": [["Li", "8g", 0.25, 0.5226, 0.0362], ["Ba", "8g", 0.25, 0.028, 0.641], ["Ba", "8g", 0.25, 0.5164, 0.3346], ["N", "8g", 0.25, 0.0022, 0.1615]], "relaxed_in": "r²SCAN+rVV10", "starting_structure": "a calculated one from the Materials Project", "slab": {"atoms": 32, "thickness_A": 16.0, "surface_cell": {"a": 8.05, "b": 8.05, "gamma": 90.0}}}, "values": {"surface_energy_J_per_m2": 0.34, "work_function_eV": 2.5, "tensile_surface_stress_averaged_over_directions_N_per_m": 0.8, "outer_atoms_move_out_from_slab_middle_A": {"N": -0.28, "Ba": -0.11}}, "ground_state": {"method": "r²SCAN+rVV10", "program": "dft", "energy_above_hull_meV_per_atom": 37, "magnetic_order": "ferromagnetic", "kind_of_order_is_decided_in_this_method": false}, "notes_on_the_results": {"notes": ["Those differ slightly, which adds to the error of any difference between the runs, and can by itself fail a check.", "The final run, on a finer mesh than the relaxation's, leaves forces of up to 0.10 eV/Å, so the moves are rough.", "Another cut of this face gives 0.42 J/m².", "The remaining notes are on the crystal's structure and ground state.", "The magnetic order is undecided, since a rougher run with opposed spins, which are slight within the atomic spheres, ended near or below parallel spins and wasn't followed up."]}, "run_times": {"this_property": ["The learned potential PET-OMat, first guess at the structure, which DFT may not use (32 atoms): 10 s on 4 vCPUs (AMD EPYC).", "The learned potential PET-OMat, screening and relaxations of candidate slabs, 4 runs: from 76 s (at most 96 atoms, 1 face) to 10 min (at most 96 atoms, 12 faces) on 16 vCPUs (AMD EPYC), summing to 21 min.", "r²SCAN+rVV10 relaxation in a fixed cell, 5 runs (spin-polarised, cell with vacuum): from 2.7 min (32 atoms, 25 k-points, 4 steps) to 14 min (64 atoms, 15 k-points, 9 steps) on 16 vCPUs (AMD EPYC), summing to 26 min.", "r²SCAN+rVV10 single point, 7 runs (spin-polarised): from 1.8 min (32 atoms, 49 k-points, cell with vacuum) to 6.4 min (64 atoms, 28 k-points, cell with vacuum) on 16 vCPUs (AMD EPYC), summing to 30 min.", "r²SCAN+rVV10 single point, 2 runs (32 atoms, 49 k-points, spin-polarised, cell with vacuum): 5.6 to 33 min each on 16 vCPUs (AMD EPYC).", "Together these used 31 vCPU-hours.", "These runs were for 5 cuts of its faces together."]}}